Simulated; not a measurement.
{"formula": "La2HgI6", "space_group": "P-31m", "property": "refractive index and optical absorption", "method": {"name": "r²SCAN+rVV10 by independent particles, moved to HSE06's gap, without excitons, local fields, phonons or spin–orbit coupling", "program": "dft", "known_error": "In our tests on 54 crystals with direct gaps over 1.2 eV, it missed the refractive index measured below the gap by 3% on average, while Abbe numbers were about a quarter too high, and absorption near the edge was often only half the measured."}, "notes": ["If p, d or f levels of Hg and I form a band edge, spin–orbit coupling mixes them, which can brighten a weak or forbidden transition, though not one that parity forbids. r²SCAN+rVV10 misplaces the f levels of La, so the transitions from or to them are unreliable.", "The onsets share the error of HSE06's gap. In our tests on 150 semiconductors to which it gave 1 to 4 eV, HSE06 missed the measured gap by 0.3 eV on average, and was up to about 1 eV too narrow in ionic ones.", "The remaining notes are on the crystal's structure and ground state.", "The gap of a halide in r²SCAN+rVV10 is typically 25 to 35% too narrow, by our tests."], "caution": "Some of these results are doubtful; see the notes after them.", "values": {"refractive_index_at_long_wavelengths": 2.04, "electronic_permittivity": 4.15, "refractive_index_at_589_nm": 2.15, "birefringence_at_long_wavelengths": 0.005, "birefringence_at_589_nm": 0.004, "abbe_number": null, "onset_of_direct_absorption_at_1_per_μm_eV": 2.88, "onset_above_band_gap_eV": 0.46, "onset_of_direct_absorption_at_10_per_μm_eV": 3.09, "direct_absorption_at_589_nm_per_μm": 0, "efficiency_of_an_ideal_solar_cell_0.5_μm_thick_by_direct_absorption_percent": 5.2}, "structure": {"cell": {"a": 8.176, "c": 7.599}, "sites": [["La", "2c", "1/3", "2/3", 0], ["Hg", "1b", 0, 0, 0.5], ["I", "6k", 0.3786, 0, 0.2468]], "relaxed_in": "r²SCAN+rVV10", "starting_structure": "a calculated one from the Alexandria database"}, "ground_state": {"method": "r²SCAN+rVV10", "program": "dft", "energy_above_hull_meV_per_atom": 137, "magnetic_order": "none"}, "notes_on_the_results": {"notes": ["Every transition is moved up by 0.71 eV, which makes the least direct gap 2.77 eV, as in HSE06. The band gap in HSE06 is 2.42 eV, and without phonons nothing is absorbed between the two.", "The transition across r²SCAN+rVV10's least direct gap, at A, is weak: its Kane energy 2|p|²/m is 0.10 eV, as a mean over polarisations (0.15 across c and 0.00 along c). That is summed over the 2 transitions within about 0.03 eV of the lowest. The first transition at that point whose mean Kane energy is 1 eV or more lies 1.75 eV higher.", "The polarisations' onsets lie close together: their spread, from where one reaches 1 per μm to where all do, is 0.03 eV.", "Up to 10 eV, the mean ε₂, smoothed by 0.1 eV, has peaks of 1.5 at 3.2 eV, 1.7 at 3.8 eV, 5.5 at 5.2 eV and 6.9 at 6.9 eV.", "The mean index rises by 0.1128 from 656 to 486 nm, for an Abbe number of 10.2, which doesn't count, since with phonons the crystal would absorb some of that light across its indirect gap.", "Sunlight (AM1.5G) offers 7.2 mA/cm² above the band gap of 2.42 eV, of which a film 500 nm thick on a mirror, with no reflection at its front, absorbs 2.7 by direct transitions. With only the radiative loss of a perfect absorber with that gap, a film's efficiency would be 5.2%. With so indirect a gap a real film also absorbs with a phonon's help, as silicon does, and could be far more efficient.", "The remaining notes are on the crystal's structure and ground state.", "The crystal's relaxation moved far from the starting structure.", "The crystal's strongest bonds, judged by their lengths, formed layers before its relaxation, and now form a three-dimensional network."]}, "run_times": {"this_property": ["HSE06 single point with band energies (9 atoms, 3×3×3 k-mesh, bands at 4 k-points): 28 s on 16 vCPUs (Intel Xeon).", "r²SCAN+rVV10 single point with independent-particle optics (9 atoms, 4×4×4 k-mesh, 168 bands, k·p interpolation between the k-points): 2.1 min on 4 vCPUs (Intel Xeon).", "r²SCAN+rVV10 single point with independent-particle optics (9 atoms, 4×4×4 k-mesh, 1 k-point for the optics, 47 empty bands): 53 s on 4 vCPUs (Intel Xeon).", "Together these used 19 vCPU-minutes."]}}